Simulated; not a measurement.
{"formula": "Y2SnS", "space_group": "R3m", "property": "electric field gradients and quadrupole couplings", "method": {"name": "r²SCAN", "program": "dft", "known_error": "In our tests on 74 crystals, 83 quadrupole couplings of various elements lay typically 10% from the measured ones, and within 25% four times in five, though small ones can be far off."}, "notes": ["The gradients are for atoms at rest. Vzz is the tensor's principal value of largest size. A coupling is the size of eQVzz/h, for the isotope's tabulated quadrupole moment Q (Stone, IAEA, INDC(NDS)-0833, 2021). A site's number counts its element's sites in the structure's order.", "Spin–orbit coupling is left out, which can move the gradients at and beside Sn. In our tests it moved some heavy elements' by next to nothing, and Bi's in Bi₂Se₃ by over half."], "caution": "Some of these results are doubtful; see the notes after them.", "values": {"sites": {"Y1": {"Vzz_1e21_V_per_m2": -0.98, "asymmetry": 0.0}, "Y2": {"Vzz_1e21_V_per_m2": -1.37, "asymmetry": 0.0}, "Sn": {"Vzz_1e21_V_per_m2": -30.5, "asymmetry": 0.0}, "S": {"Vzz_1e21_V_per_m2": -0.17, "asymmetry": 0.0, "Vzz_axis": "along c", "isotope": "33S", "quadrupole_coupling_size_MHz": 0.292, "highest_NQR_line_MHz": 0.146}}}, "structure": {"cell": {"a": 3.813, "c": 23.712}, "sites": [["Y", "3a", 0, 0, 0], ["Y", "3a", 0, 0, 0.1971], ["Sn", "3a", 0, 0, 0.4312], ["S", "3a", 0, 0, 0.5998]], "relaxed_in": "r²SCAN", "starting_structure": "a calculated one from the Alexandria database"}, "ground_state": {"method": "r²SCAN", "program": "dft", "energy_above_hull_meV_per_atom": 138, "magnetic_order": "none"}, "notes_on_the_results": {"notes": ["At S, a coarser mesh of k-points changes the gradient by 5%.", "By Löwdin's projections, S's p orbital along the axis of Vzz holds 1.55 electrons, and the two across it 1.55 each on average. These counts move charge from anions to cations, so they compare only between sites with like neighbours, and to about 0.03 electron. In our tests an imbalance of under 0.2 electron followed the gradient poorly.", "At Y1, Y2 and Sn, a coarser mesh of k-points may change the gradient by up to a quarter, or by 0.04 × 10²¹ V/m² where it is small."]}, "run_times": {"this_property": ["r²SCAN single point with electric field gradients, 2 runs (4 atoms): 8 s (4,624 k-points) and 18 s (10,800 k-points) on 16 vCPUs (Intel Xeon).", "r²SCAN single point (4 atoms, 2,700 k-points): 23 s on 4 vCPUs (Intel Xeon).", "Together these used 8.5 vCPU-minutes."]}}